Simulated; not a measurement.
{"film": "amorphous In–Ga–Zn oxide (In:Ga:Zn = 5:1:6)", "defect": "none", "method": "Plane-wave PAW DFT in VASP 6.6.1, with the potentials In_d, Ga_d_GW, Zn, O and H, at 450 eV, in a periodic amorphous cell of about 72 metal atoms, made self-consistent at the one k-point (¼, ¼, ¼). Each run begins with a rough one in PBEsol, which in a charged cell gives a BRMIX warning, as it starts from neutral atoms. Every run is a single point at a structure that r²SCAN relaxed in our DFT code, in a cell that a learned potential had quenched. r²SCAN and LAK are meta-GGAs, and HSE06 is a screened hybrid. A quadrupole coupling, as NMR sees it, is C_Q = eQV_zz/h, where V_zz is the largest principal value in size of the electric field gradient at the nucleus, with the atoms at rest and no spin. η is that tensor's asymmetry, from 0 to 1, and near 1 the sign of C_Q means little. Q is 2.85783 for ²H, −25.58 for ¹⁷O, 772 for ¹¹⁵In, 107 for ⁷¹Ga and 122 for ⁶⁷Zn, in mb (Pyykkö, Mol. Phys. 116, 1328, 2018), the last good to 8%. The cores are frozen, so their polarisation is left out. Semicore r²SCAN frees the s and p shells under the metals' d shells, with their _sv_GW potentials at 520 eV. In, Ga and Zn count as bonded to O within 2.65, 2.35 and 2.5 Å, and to H within 2.45, 2.2 and 2.25, and H to O within 1.3.", "film's_making": "The film is modelled by 7 cubic, periodic and stoichiometric cells of 162 atoms, with no surface and no hydrogen of their own. A learned potential cooled each from a melt, at 10 K/ps from 1,900 to 700 K, at no pressure. 1 more of this film's cells was dropped for beginning to crystallise. r²SCAN relaxed the cells to zero pressure, though a cube keeps a shear stress of about 1 GPa, and aged them: it put a vacancy (neutral, and +2) or a proton at each O, or a hydride beside each metal atom, relaxed, undid that and relaxed again, and kept any form that was over 0.04 eV lower with no O–O or metal–metal bond. A wider search can still find lower ones. A sputtered or ALD film isn't made so, and its structure may differ.", "known_errors": "Against PySCF's r²SCAN with all electrons in 11 small molecules, the gradients at In, Ga and Zn were on average 10 to 12% too small with the usual potentials, and 2 to 4% with semicore ones, which free the next s and p shells. With either they were about 4% too small at O, and 3% too large at H. In four cells of amorphous InGaZnO₄, semicore potentials raised In's by 10%, Ga's by 9% and Zn's by 4%. No value here is corrected for that. In five defects' cells with the usual potentials, a cutoff of 600 eV or four k-points moved an element's in r²SCAN by under 1% on average. No larger cell was tried, and no second code has repeated a film.", "lab_check": "Against seven measured couplings of Zn, Ga and O in crystalline oxides and hydroxides, r²SCAN's median miss was 20%, which misses our bar of 15%, LAK's 20% and HSE06's 18%. r²SCAN's were 20 to 26% too small at three Ga, 43% at the one Zn, and up to 17% too large at three O. With semicore potentials, which we tried afterwards, its median miss was 18%. We found none at In or H, or in a film.", "series": "Quadrupole couplings: perfect cells of amorphous In–Ga–Zn oxide (In:Ga:Zn = 5:1:6)", "cell": {"name": "cell 3", "atoms": "In30 Ga6 Zn36 O90", "side_Å": 12.78, "film's_density_g/cm³": 6.14}, "¹¹⁵In": {"columns": "the atom (and its neighbours), its shortest and longest bonds in Å, C_Q in MHz in r²SCAN, LAK, HSE06 and semicore r²SCAN, and η in r²SCAN", "rows": ["0 (6 O) 2.08 2.29 180 179 190 -199 0.97", "1 (6 O) 2.05 2.42 249 248 262 254 0.84", "2 (5 O) 2.08 2.33 -211 -210 -222 -223 0.11", "3 (5 O) 2.03 2.20 189 188 198 208 0.90", "4 (5 O) 2.04 2.28 -253 -252 -268 -266 0.65", "5 (6 O) 2.08 2.24 -87 -86 -90 -93 0.46", "6 (5 O) 2.04 2.41 -346 -343 -367 -370 0.58", "7 (6 O) 2.10 2.53 303 301 316 344 0.27", "8 (4 O) 1.98 2.22 -461 -456 -490 -495 0.37", "9 (5 O) 2.04 2.24 -145 -143 -155 -153 0.76", "10 (6 O) 2.10 2.30 -86 -85 -93 -100 0.62", "11 (6 O) 2.08 2.45 229 227 241 252 0.70", "12 (5 O) 2.12 2.18 -163 -161 -174 -188 0.69", "13 (6 O) 2.19 2.42 108 106 114 124 0.84", "14 (5 O) 2.07 2.19 153 152 164 179 0.65", "15 (4 O) 1.99 2.09 327 323 340 347 0.56", "16 (6 O) 2.08 2.33 178 177 188 198 0.49", "17 (6 O) 2.09 2.44 267 265 283 291 0.96", "18 (5 O) 2.09 2.36 216 215 227 234 0.33", "19 (4 O) 2.04 2.18 342 338 360 386 0.09", "20 (6 O) 2.08 2.33 -239 -237 -253 -252 0.60", "21 (5 O) 2.06 2.22 117 116 123 140 0.61", "22 (5 O) 2.08 2.27 267 262 282 305 0.21", "23 (6 O) 2.14 2.34 -44 -43 -47 -52 0.59", "24 (5 O) 2.05 2.28 127 127 135 134 0.41", "25 (6 O) 2.07 2.63 -315 -313 -334 -333 0.76", "26 (5 O) 2.08 2.28 -269 -266 -286 -296 0.84", "27 (6 O) 2.12 2.32 183 182 194 203 0.61", "28 (5 O) 2.03 2.26 283 280 297 307 0.64", "29 (6 O) 2.10 2.55 260 258 274 280 0.27"], "mean_size_of_C_Q_MHz": {"all": {"r²SCAN": 220, "LAK": 218, "HSE06": 232, "semicore r²SCAN": 240}, "the 3 with 4 O": {"r²SCAN": 376, "LAK": 373, "HSE06": 397, "semicore r²SCAN": 409}, "the 13 with 5 O": {"r²SCAN": 211, "LAK": 209, "HSE06": 223, "semicore r²SCAN": 231}, "the 14 with 6 O": {"r²SCAN": 195, "LAK": 193, "HSE06": 206, "semicore r²SCAN": 212}}}, "⁷¹Ga": {"columns": "the atom (and its neighbours), its shortest and longest bonds in Å, C_Q in MHz in r²SCAN, LAK, HSE06 and semicore r²SCAN, and η in r²SCAN", "rows": ["30 (4 O) 1.85 1.88 -11.0 -11.0 -11.4 -12.6 0.23", "31 (4 O) 1.79 1.89 31.2 31.1 32.1 34.4 0.14", "32 (5 O) 1.89 1.99 -12.7 -12.7 -13.0 -13.7 0.93", "33 (4 O) 1.85 1.89 22.5 22.5 23.2 25.0 0.85", "34 (4 O) 1.82 1.86 11.8 11.8 12.5 12.8 0.21", "35 (4 O) 1.83 1.90 17.0 17.0 17.6 18.5 0.13"], "mean_size_of_C_Q_MHz": {"all": {"r²SCAN": 17.7, "LAK": 17.7, "HSE06": 18.3, "semicore r²SCAN": 19.5}, "the 5 with 4 O": {"r²SCAN": 18.7, "LAK": 18.7, "HSE06": 19.3, "semicore r²SCAN": 20.6}}}, "⁶⁷Zn": {"columns": "the atom (and its neighbours), its shortest and longest bonds in Å, C_Q in MHz in r²SCAN, LAK, HSE06 and semicore r²SCAN, and η in r²SCAN", "rows": ["36 (5 O) 1.95 2.29 20.8 21.2 21.1 22.2 0.79", "37 (4 O) 1.93 2.09 -17.2 -17.5 -18.2 -18.8 0.47", "38 (4 O) 1.96 2.06 13.7 13.9 14.1 14.7 0.39", "39 (4 O) 1.87 2.03 -19.8 -19.9 -20.7 -20.7 0.48", "40 (4 O) 1.96 2.05 12.9 13.2 13.2 12.8 0.55", "41 (4 O) 1.93 2.14 -17.1 -17.4 -17.8 -17.8 0.56", "42 (5 O) 1.99 2.10 22.9 23.4 23.0 23.6 0.42", "43 (4 O) 1.89 1.99 23.5 23.8 24.3 24.7 0.82", "44 (4 O) 1.97 2.00 11.1 11.3 11.2 11.6 0.81", "45 (5 O) 1.89 2.49 32.6 33.2 33.2 33.0 0.42", "46 (4 O) 1.89 2.09 20.8 21.2 21.3 20.9 0.38", "47 (5 O) 2.02 2.12 11.8 12.2 12.0 12.2 0.65", "48 (4 O) 1.89 2.12 27.5 28.0 28.6 27.2 0.70", "49 (4 O) 1.92 2.08 17.1 17.6 17.6 17.1 0.70", "50 (5 O) 1.98 2.29 20.4 20.9 20.6 21.9 0.86", "51 (4 O) 1.92 2.06 23.9 24.2 24.3 24.8 0.30", "52 (4 O) 1.93 2.00 22.3 22.7 22.4 24.0 0.43", "53 (4 O) 1.91 2.06 33.0 33.5 33.3 35.0 0.34", "54 (4 O) 1.92 2.00 10.7 10.9 11.1 11.0 0.75", "55 (4 O) 1.93 2.02 14.6 15.0 15.1 15.5 0.47", "56 (4 O) 1.92 2.08 22.3 22.8 22.7 23.8 0.76", "57 (4 O) 1.91 2.10 26.0 26.3 26.2 26.7 0.49", "58 (4 O) 1.91 2.10 -21.5 -21.7 -22.6 -22.1 0.24", "59 (5 O) 1.94 2.47 18.3 18.8 18.8 18.3 0.84", "60 (4 O) 1.90 2.03 -19.2 -19.6 -19.9 -20.2 0.69", "61 (4 O) 1.93 1.99 21.9 22.3 22.1 23.3 0.62", "62 (4 O) 1.87 2.11 -20.6 -20.9 -21.5 -20.8 0.61", "63 (4 O) 1.96 2.02 14.5 14.8 14.8 14.8 0.92", "64 (4 O) 1.95 2.06 -18.9 -19.2 -19.9 -19.7 0.85", "65 (4 O) 1.94 2.07 15.4 15.9 15.9 15.7 0.59", "66 (4 O) 1.92 2.01 16.6 17.1 17.1 17.1 0.86", "67 (4 O) 1.94 2.14 -24.8 -25.1 -25.8 -25.5 0.74", "68 (4 O) 1.89 1.99 -18.3 -18.6 -19.2 -18.1 0.78", "69 (4 O) 1.90 2.42 42.6 43.3 43.3 43.7 0.18", "70 (4 O) 1.91 2.05 -19.6 -20.0 -20.6 -20.4 0.50", "71 (5 O) 1.96 2.17 -25.5 -25.8 -26.4 25.7 0.94"], "mean_size_of_C_Q_MHz": {"all": {"r²SCAN": 20.5, "LAK": 20.9, "HSE06": 21.1, "semicore r²SCAN": 21.3}, "the 29 with 4 O": {"r²SCAN": 20.3, "LAK": 20.6, "HSE06": 20.9, "semicore r²SCAN": 21.0}, "the 7 with 5 O": {"r²SCAN": 21.8, "LAK": 22.2, "HSE06": 22.2, "semicore r²SCAN": 22.4}}}, "¹⁷O": {"columns": "the atom (and its neighbours), its shortest and longest bonds in Å, C_Q in MHz in r²SCAN, LAK, HSE06 and semicore r²SCAN, and η in r²SCAN", "rows": ["72 (In3Ga) 1.90 2.41 2.75 2.56 2.85 2.73 0.15", "73 (GaZn3) 1.87 2.14 4.50 -4.24 4.71 4.50 0.96", "74 (In4) 2.13 2.55 2.74 2.56 2.92 2.73 0.61", "75 (In3) 2.08 2.14 3.56 3.17 3.85 3.55 0.52", "76 (In2Zn) 1.92 2.12 -5.56 -5.26 -5.84 -5.55 0.67", "77 (InZn3) 1.92 2.17 -2.58 2.48 -2.73 -2.57 0.99", "78 (In2Zn2) 2.04 2.28 -2.08 -1.96 -2.15 -2.07 0.87", "79 (In2Zn2) 1.99 2.19 3.27 3.04 3.45 3.25 0.94", "80 (InZn2) 1.93 2.09 -5.09 -4.76 -5.37 -5.08 0.67", "81 (In2GaZn) 1.93 2.22 -2.03 1.88 -2.23 -2.03 0.99", "82 (InGa2) 1.85 2.17 5.67 5.34 5.89 5.68 0.17", "83 (In2Zn2) 1.97 2.12 -2.98 -2.77 -3.23 -2.97 0.47", "84 (In2Zn2) 1.98 2.18 4.20 3.85 4.47 4.19 0.25", "85 (In2GaZn) 1.98 2.34 3.06 2.97 3.10 3.04 0.94", "86 (InGaZn2) 1.86 2.24 -3.99 -3.86 -4.08 -3.99 0.88", "87 (In2Zn2) 2.00 2.21 3.27 3.05 3.49 3.27 0.41", "88 (In4) 2.07 2.32 -1.69 -1.53 -1.81 -1.66 0.96", "89 (In2Zn) 1.94 2.08 4.15 -3.82 4.44 4.15 0.98", "90 (Zn3) 1.87 1.93 -2.54 -2.38 -2.65 -2.54 0.80", "91 (In3) 2.09 2.13 2.84 2.63 2.99 2.83 0.16", "92 (InZn3) 1.93 2.24 -2.03 -1.89 -2.06 -2.02 0.85", "93 (InGaZn2) 1.92 2.18 1.24 1.20 1.19 1.24 0.68", "94 (InZn3) 1.96 2.34 -2.00 -1.92 -1.99 -1.96 0.65", "95 (InGaZn2) 1.88 2.29 -2.03 -1.93 -2.10 -2.04 0.18", "96 (InGaZn2) 1.88 2.53 3.28 3.09 3.38 3.27 0.52", "97 (In4) 1.99 2.24 -2.59 -2.37 -2.76 -2.56 0.48", "98 (In2Zn2) 1.93 2.44 2.50 2.30 2.63 2.48 0.62", "99 (GaZn3) 1.86 2.14 -3.48 -3.31 -3.63 -3.49 0.22", "100 (In3Zn) 2.09 2.28 -1.18 -1.19 -1.18 -1.17 0.48", "101 (InZn3) 1.98 2.09 -2.27 -2.14 -2.46 -2.27 0.96", "102 (In2Ga) 1.85 2.26 -4.91 -4.69 -5.09 -4.92 0.84", "103 (Zn4) 1.95 2.10 1.37 1.35 1.39 1.37 0.54", "104 (In4Zn) 2.05 2.63 1.16 1.11 1.21 1.15 0.77", "105 (In3Zn) 1.99 2.20 1.74 1.66 1.87 1.75 0.95", "106 (Zn4) 1.98 2.12 3.70 3.58 3.78 3.67 0.23", "107 (Zn4) 1.89 2.09 -2.83 -2.75 -2.89 -2.81 0.55", "108 (In4) 2.07 2.42 2.24 2.01 2.43 2.23 0.23", "109 (In3Zn) 1.94 2.25 -1.93 -1.83 -1.97 -1.91 0.94", "110 (In4) 2.14 2.30 2.96 2.78 3.13 2.95 0.32", "111 (GaZn2) 1.82 1.95 3.48 3.20 3.65 3.48 0.67", "112 (In3Zn) 2.03 2.24 0.66 0.65 0.71 0.65 0.75", "113 (InZn3) 1.93 2.17 -2.07 -1.97 -2.09 -2.05 0.72", "114 (In2GaZn) 1.88 2.33 -3.10 -2.89 -3.28 -3.12 0.56", "115 (In2Zn2) 2.01 2.29 -3.23 -3.05 -3.46 -3.23 0.67", "116 (In3) 2.09 2.10 4.65 4.15 5.00 4.65 0.51", "117 (In2Zn) 1.98 2.08 5.13 4.81 5.34 5.11 0.75", "118 (GaZn3) 1.83 2.15 -2.56 -2.46 -2.70 -2.57 0.51", "119 (In2Zn2) 1.95 2.42 2.72 2.50 2.87 2.72 0.58", "120 (In2Zn) 1.89 2.03 5.46 5.14 5.68 5.44 0.04", "121 (In2Zn2) 2.05 2.26 -3.55 -3.40 -3.73 -3.52 0.28", "122 (In2Zn2) 2.03 2.18 3.11 2.89 3.24 3.10 0.26", "123 (In2Zn2) 2.04 2.29 3.85 3.60 4.06 3.84 0.87", "124 (In4) 2.09 2.45 -2.49 -2.26 -2.66 -2.49 0.86", "125 (InGaZn) 1.84 2.05 4.67 4.33 4.91 4.67 0.48", "126 (In2Zn2) 1.92 2.29 -1.68 -1.49 -1.79 -1.67 0.83", "127 (In2Zn) 1.90 2.16 4.49 4.15 4.72 4.48 0.53", "128 (In3Zn) 2.08 2.27 1.99 1.79 2.19 2.00 0.21", "129 (Ga2Zn2) 1.83 2.49 4.70 4.47 4.83 4.70 0.11", "130 (In2Zn2) 1.97 2.24 -2.12 1.97 -2.26 -2.12 0.98", "131 (In3Zn) 1.97 2.18 1.45 -1.40 -1.53 -1.45 1.00", "132 (In2Zn2) 2.03 2.23 2.59 2.44 2.74 2.59 0.05", "133 (In3Zn) 2.07 2.22 2.96 2.87 3.08 2.96 0.41", "134 (Zn3) 1.90 1.98 2.57 2.51 2.60 2.54 0.58", "135 (InGaZn2) 1.85 2.33 -2.23 -2.09 -2.37 -2.24 0.60", "136 (In2Zn2) 1.98 2.27 2.66 2.56 2.79 2.66 0.91", "137 (InZn3) 1.93 2.11 0.94 -0.80 1.04 0.95 0.85", "138 (InZn3) 1.92 2.47 3.69 3.48 3.86 3.68 0.83", "139 (In3Zn) 1.98 2.28 3.00 2.80 3.15 2.99 0.75", "140 (In2GaZn) 1.89 2.33 2.58 2.39 2.69 2.57 0.21", "141 (InGaZn) 1.79 2.07 5.76 5.45 5.97 5.77 0.46", "142 (In2Zn2) 2.06 2.28 -2.47 -2.42 -2.51 -2.45 0.62", "143 (In2Ga) 1.86 2.21 2.79 2.56 2.97 2.79 0.36", "144 (In2Ga) 1.84 2.36 4.72 4.45 4.93 4.73 0.10", "145 (In2Zn2) 1.98 2.30 -2.27 -2.13 -2.37 -2.27 0.23", "146 (In2Zn) 1.96 2.12 5.42 5.01 5.72 5.41 0.18", "147 (Zn3) 1.89 1.91 3.32 3.15 3.43 3.32 0.62", "148 (In2Zn2) 1.96 2.12 3.34 3.22 3.46 3.33 0.46", "149 (In2Zn2) 1.98 2.17 -2.16 -2.05 -2.30 -2.14 0.25", "150 (InZn3) 1.94 2.08 -1.94 -1.85 -2.03 -1.92 0.86", "151 (In2Zn2) 1.94 2.42 -2.79 -2.56 -3.02 -2.78 0.88", "152 (In2GaZn) 1.84 2.27 2.54 2.39 2.67 2.53 0.63", "153 (InZn3) 1.92 2.09 -2.23 -2.10 -2.38 -2.21 0.24", "154 (In2GaZn) 1.89 2.28 3.09 2.93 3.11 3.06 0.48", "155 (In2Zn) 1.93 2.19 4.22 3.91 4.48 4.21 0.72", "156 (InZn2) 1.89 2.09 4.80 4.46 5.03 4.79 0.45", "157 (InZn3) 1.92 2.12 -2.50 -2.42 -2.67 -2.48 0.85", "158 (In2Zn2) 1.95 2.24 -1.07 -1.07 -1.13 -1.07 0.47", "159 (InZn2) 1.97 2.09 2.53 2.33 2.66 2.52 0.95", "160 (InZn2) 1.91 2.04 4.35 3.97 4.54 4.36 0.17", "161 (InZn3) 1.96 2.22 -1.28 -1.24 -1.39 -1.28 0.33"], "mean_size_of_C_Q_MHz": {"all": {"r²SCAN": 3.0, "LAK": 2.81, "HSE06": 3.15, "semicore r²SCAN": 2.99}, "the 24 with 3 metals": {"r²SCAN": 4.28, "LAK": 3.98, "HSE06": 4.49, "semicore r²SCAN": 4.27}, "the 65 with 4 metals": {"r²SCAN": 2.56, "LAK": 2.41, "HSE06": 2.68, "semicore r²SCAN": 2.55}}}, "run_times": ["r²SCAN ground state, with core levels and field gradients, in VASP (162 atoms): 588 s on 16 vCPUs (AMD EPYC).", "LAK ground state, with core levels and field gradients, in VASP (162 atoms): 673 s on 16 vCPUs (AMD EPYC).", "HSE06 ground state, with core levels and field gradients, in VASP (162 atoms): 2,519 s on 16 vCPUs (Intel Xeon).", "semicore r²SCAN ground state, with core levels and field gradients, in VASP (162 atoms): 3,010 s on 16 vCPUs (AMD EPYC)."]}